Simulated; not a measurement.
{"formula": "Rb2RhF6", "space_group": "P-3m1", "property": "altermagnetism and spin splitting", "method": {"name": "r²SCAN", "program": "dft", "known_error": "Its classing of a given order agreed with a second analysis for all 137 antiferromagnets in our tests, so it is as sure as the calculated order and structure."}, "notes": ["In the calculated order, spins are opposed in all of the Rh–Rh pairs at 4.78 Å and in none at 5.91 Å. The real crystal's pattern can be another.", "The remaining notes are on the crystal's structure and ground state.", "r²SCAN can choose the wrong magnetic order, or give one to a crystal that really has none."], "caution": "The crystal's structure or ground state is in some doubt; see the notes after the results.", "values": {"is_altermagnet": false, "largest_spin_moment_within_a_sphere_μB": 0.59}, "structure": {"cell": {"a": 5.913, "c": 4.778}, "sites": [["Rb", "2d", "1/3", "2/3", 0.2899], ["Rh", "1a", 0, 0, 0], ["F", "6i", 0.1562, 0.8438, 0.7771]], "relaxed_in": "r²SCAN", "starting_structure": "a calculated one from the Materials Project"}, "ground_state": {"method": "r²SCAN", "program": "dft", "energy_above_hull_meV_per_atom": 0, "magnetic_order": "antiferromagnetic"}, "notes_on_the_results": {"notes": ["It isn't an altermagnet, since a translation takes one spin's atoms to the other's, which makes the two spins' bands the same at every k-point. None of the orders that were searched is one.", "The remaining notes are on the crystal's structure and ground state.", "Learned potentials relaxed some other structures of this formula and put them higher, and DFT didn't calculate them, so one may still be lower.", "Without a U, the gap in r²SCAN of a compound with moments on an open d shell can be several times too narrow.", "The ground state leaves out spin–orbit coupling, which is strong on Rh, and can change or remove the moments, and with them the order and any gap."]}}